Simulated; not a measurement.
{"formula": "CuGaSeS", "space_group": "Cc", "property": "orbital make-up of the electronic states", "method": {"name": "r²SCAN, with Löwdin's projections of the states", "program": "our DFT code", "known_error": "In our tests on 61 crystals, our DFT code and VASP agreed within 0.05 eV on a centre and 1 point on a share nine times in ten, but another choice of orbitals often changes a share by 10 to 60% of itself, and typically moves a centre by 0.1 eV, or by 0.3 for an early metal's d and 0.7 for a metal's p."}, "notes": ["Our DFT code projects the states on free atoms' orbitals, made orthogonal by Löwdin's method, and our own script averages over energy, so counts and shares are approximate.", "A shell's centre is the mean energy of the middle 80% of its filled states, over all its element's atoms, and its marks are the means around their 10% and 90% points. Its count includes its share of the bonds, so a formally empty shell has one too.", "The shares of the highest filled and the lowest empty state are means over any states that are degenerate with them. Those within 0.3 eV can differ, since a flatter band nearby can outweigh that state.", "These states are calculated without spin–orbit coupling, which would split Se 4p.", "The remaining notes are on the crystal's structure and ground state.", "r²SCAN puts Cu's and Ag's filled d levels too high, so such a compound's gap is typically 0.6 to 1.1 eV too narrow, and can close."], "caution": "Some of these results are doubtful; see the notes after them.", "structure": {"cell": {"a": 7.725, "b": 7.727, "c": 6.614, "beta": 125.33}, "sites": [["Cu", "4a", 0, 0.1403, 0], ["Ga", "4a", 0.0201, 0.3806, 0.5007], ["Se", "4a", 0.1366, 0.1216, 0.7502], ["S", "4a", 0.139, 0.3764, 0.2509]], "relaxed_in": "r²SCAN", "starting_structure": "a calculated one from the Open Quantum Materials Database"}, "values": {"filled_shells": {"Cu 3d": {"electrons_per_atom": 9.8, "centre_eV": -1.87, "lower_mark_eV": -3.8, "upper_mark_eV": -0.8}, "Ga 4s": {"electrons_per_atom": 1.0, "centre_eV": -8.27, "lower_mark_eV": -14.6, "upper_mark_eV": -3.9}, "Ga 4p": {"electrons_per_atom": 1.7, "centre_eV": null, "lower_mark_eV": null, "upper_mark_eV": -2.2}, "Se 4p": {"electrons_per_atom": 4.6, "centre_eV": -3.8, "lower_mark_eV": -6.5, "upper_mark_eV": -1.0}, "S 3p": {"electrons_per_atom": 4.7, "centre_eV": -4.45, "lower_mark_eV": -7.0, "upper_mark_eV": -1.4}}, "shares_within_0.3_eV_of_the_valence_band_top_percent": {"Cu 3d": 49, "Se 4p": 24, "S 3p": 22, "Ga 4p": 1, "the rest": 3}, "shares_within_0.3_eV_of_the_conduction_band_bottom_percent": {"Ga 4s": 31, "Se 4p": 12, "S 3p": 8, "Cu 3d": 3, "the rest": 46}, "shares_of_the_highest_filled_state_percent": {"Cu 3d": 47, "S 3p": 26, "Se 4p": 25, "the rest": 2}, "shares_of_the_lowest_empty_state_percent": {"Ga 4s": 33, "Se 4p": 9, "S 3p": 3, "Cu 3d": 2, "the rest": 54}}, "ground_state": {"method": "r²SCAN", "program": "our DFT code", "energy_above_hull_meV_per_atom": 5, "magnetic_order": "none"}, "notes_on_the_results": {"notes": ["Part of Ga 4p lies far down, among the s bands, which pull its lower mark down to −14.2 eV, and can pull its centre too, which comes out at −6.91 eV, so neither is given as a value.", "Energies are from the valence-band top, and states are counted down to −12 eV, or −17 for Ga 4s, Ga 4p, Se 4p and S 3p. A shell may have gaps between its marks, so its centre is a mean and needn't be a level. Weight in a distant band can pull a mark far out, and the centre too.", "The rest of the states lies in shells that aren't named, such as most elements' outer s, or in no orbital, as between the atoms. At the conduction-band bottom it is so large that the named shells are a poor description. Most metals' empty p shells aren't projected on, so their neighbours' counts and shares take in part of that weight."]}, "run_times": {"this_property": ["Our DFT code, r²SCAN single point with density of states (8 atoms, 6×6×6 k-mesh, 1,584-point k-mesh for the density of states): 40 s on 16 vCPUs (AMD EPYC)."]}}